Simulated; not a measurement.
{"material": "Y₂Au on AlGaN₂(10-10)", "family": "contacts to nitride semiconductors", "design": {"semiconductor": "AlGaN2", "face": "(10-10)", "contact": "Y2Au"}, "name": "Y₂Au on AlGaN₂(10-10)", "semiconductor": "AlGaN2", "semiconductor_face": "(10-10)", "contact": "Y2Au", "contact_structure": "relaxed from COD 2018284", "contact_space_group": "Pnma", "spin": "none, so any magnetic order is left out", "terminating_element": null, "segregated_element": null, "method": "Periodic cells of alternating semiconductor and contact, each with two interfaces and its own orientation of the contact, which takes the strain. The learned potential PET-MAD chose each cell's endings and arrangement. Our DFT code then relaxed all but the semiconductor's middle in r²SCAN (PAW, 480 eV). A barrier joins r²SCAN's Fermi level to the bulk's HSE06 band edges through the electrostatic potential in that middle, with spin–orbit coupling in the valence edge. It is the named face's, and the interface energy is the mean of that face's and the opposite one's. The interface energy is against the bulk semiconductor and the strained contact, whose strain energy is the learned potential's, at the chemical potentials given, which are in the middle of any range that is left free, and against the pure element for any added atoms. That with no reservoir has each cell at the potentials that favour it least, of those that the two crystals allow with the difference between the two mixed elements held as given. A relaxation has settled once its forces are under 0.12 eV/Å and the next step promises under 0.03 eV, or once they are under 0.35 eV/Å and two steps have gained under 0.03 eV.", "check_against_measurements": {"summary": "This method failed its comparison with measurements on such contacts. Against published electron barriers of 13 contacts on GaN and AlN, it was 1.16 eV off (root mean square), though studies of n-type and p-type layers differ by more than that among themselves. Within one study, the difference between two contacts was 1.00 eV off, which is worse than the 0.42 eV of predicting none. AlGaN₂, BN, most compounds and interface energies are unchecked. That comparison came before the search was made to favour stoichiometric faces, and a rerun of most of its cases was still worse than predicting none. The calculated gaps of GaN and AlN are 3.15 and 5.61 eV, against a measured 3.43 (Liu et al., MRS Proceedings) and 6.02 (Physical Review B 82, 075208, 2010). So these values are this method's, and aren't known to be a real contact's.", "properties": {}}, "notes": ["this face is nonpolar, but the ordered crystal's two sides differ, so the barrier is one side's, and is rough, as the potential's slope in the semiconductor's middle is followed in a straight line to the face", "every interface is clean and at 0 K; the search lets the outer 3 to 4 Å of each crystal mix, which for a reactive metal can take up most or all of the contact, as that may be only 11 Å thick", "the search is short and can miss the lowest arrangement, and the barriers have no image lowering or band bending", "the k-mesh is shifted to leave out the zone's centre, so states at a band's very edge aren't sampled; a negative barrier means that the Fermi level lies in the band, and its size is rough", "VASP supplied the band edges' small steps from the k-mesh to the true extrema, and the spin–orbit shift", "the two mixed elements' chemical potentials differ as the energies of formation of AlN and GaN do, or as nearly as the contact allows", "in choosing the cells, any more or less N than a stoichiometric face has was priced at whichever end of the semiconductor's range of chemical potentials favours it least", "AlGaN₂ is an ordered crystal, which stands for the alloy with equal parts"], "caution": "Some of these results are doubtful; see the notes after them.", "electron_barrier_eV": 1.85, "hole_barrier_eV": 2.33, "hse06_band_gap_eV": 4.18, "interface_energy_J_per_m2": -0.82, "interface_energy_with_no_reservoir_J_per_m2": -0.04, "values_are": "means over the cells", "cells_without_a_result": 0, "barrier_standard_error_eV": 0.27, "barrier_standard_error_is": "from the 0.27 eV by which such a contact's cells usually scatter", "chemical_potentials_against_the_elements_eV": {"Al": -2.6, "Ga": -0.65, "N": -0.65, "Y": -0.55, "Au": -1.1}, "cells": [{"contact_face": "(100)", "contact_strains_percent": [5.7, 2.5], "area_angstrom2": 48.1, "formula": "Al23Au6Ga25N51Y17", "electron_barrier_eV": 1.85, "hole_barrier_eV": 2.33, "interface_energy_J_per_m2": -0.82, "rough_electron_barrier_at_the_opposite_face_eV": 2.09, "k_mesh": [6, 4, 1], "largest_force_eV_per_angstrom": 0.09, "relaxation_settled": true, "thickest_mixed_layer_angstrom": 3.0, "contact_atoms": 23, "contact_atoms_over_3.6_angstrom_from_the_semiconductors": 9, "structure_from_the_learned_potential": {"lattice_angstrom": [[0.0, 5.098, 0.0], [-9.436, 0.0, 0.0], [2.175, -0.148, 35.33]], "species": ["Y", "Au", "Au", "Ga", "Y", "Y", "Y", "Ga", "Y", "N", "N", "Ga", "N", "N", "Al", "Al", "N", "Al", "N", "N", "N", "N", "Ga", "Ga", "Ga", "Al", "N", "Al", "N", "Al", "N", "Ga", "N", "Ga", "N", "Ga", "N", "Al", "N", "Al", "N", "Al", "N", "Ga", "N", "Ga", "N", "Ga", "N", "Al", "N", "Al", "N", "Al", "N", "Ga", "N", "Ga", "N", "Ga", "N", "Al", "N", "Al", "N", "Al", "N", "Ga", "N", "Ga", "N", "Ga", "N", "Al", "N", "Al", "N", "Al", "N", "Ga", "N", "Ga", "N", "Ga", "N", "Al", "Al", "Al", "N", "N", "N", "N", "N", "Ga", "Ga", "Ga", "N", "Al", "N", "N", "Y", "N", "Al", "N", "Ga", "N", "Y", "N", "Y", "Y", "Y", "Au", "Au", "Y", "Y", "Y", "Y", "Au", "Au", "Y", "Y", "Y"], "cartesian_positions_angstrom": [[-1.754, 0.328, -15.056], [-4.695, 0.339, -14.442], [-8.426, 3.007, -13.55], [-1.702, 2.858, -13.57], [-9.323, 0.38, -12.087], [-6.241, 4.829, -11.752], [-3.17, 0.275, -11.896], [-7.553, 2.501, -10.577], [-1.416, 2.808, -10.565], [-7.845, 0.583, -10.484], [-1.478, 0.321, -10.496], [-4.785, 2.574, -10.51], [-4.714, 0.615, -10.41], [-7.88, 3.199, -8.726], [-7.865, 5.111, -8.683], [-4.718, 5.113, -8.633], [-4.717, 3.21, -8.64], [-1.561, 5.131, -8.596], [-1.58, 3.244, -8.494], [-9.412, 0.594, -7.728], [-3.15, 0.593, -7.721], [-6.301, 0.572, -7.73], [-6.298, 2.536, -7.736], [-3.172, 2.548, -7.687], [-9.404, 2.546, -7.694], [-6.294, 0.009, -5.903], [-6.298, 3.209, -5.925], [-3.145, 0.009, -5.893], [-3.155, 3.214, -5.89], [-9.431, 0.012, -5.898], [-9.423, 3.214, -5.901], [-7.864, 2.55, -4.994], [-7.864, 0.584, -4.994], [-4.718, 2.55, -4.994], [-4.718, 0.584, -4.994], [-1.573, 2.55, -4.994], [-1.573, 0.584, -4.994], [-4.718, 0.012, -3.178], [-4.718, 3.217, -3.178], [-1.573, 0.012, -3.178], [-1.573, 3.217, -3.178], [-7.864, 0.012, -3.178], [-7.864, 3.217, -3.178], [-6.291, 2.55, -2.27], [-6.291, 0.584, -2.27], [-3.145, 2.55, -2.27], [-3.145, 0.584, -2.27], [-9.436, 2.55, -2.27], [-9.436, 0.584, -2.27], [-3.145, 0.012, -0.454], [-3.145, 3.217, -0.454], [-9.436, 0.012, -0.454], [-9.436, 3.217, -0.454], [-6.291, 0.012, -0.454], [-6.291, 3.217, -0.454], [-4.718, 2.55, 0.454], [-4.718, 0.584, 0.454], [-1.573, 2.55, 0.454], [-1.573, 0.584, 0.454], [-7.864, 2.55, 0.454], [-7.864, 0.584, 0.454], [-1.573, 0.012, 2.27], [-1.573, 3.217, 2.27], [-7.864, 0.012, 2.27], [-7.864, 3.217, 2.27], [-4.718, 0.012, 2.27], [-4.718, 3.217, 2.27], [-3.145, 2.55, 3.178], [-3.145, 0.584, 3.178], [-9.436, 2.55, 3.178], [-9.436, 0.584, 3.178], [-6.291, 2.55, 3.178], [-6.291, 0.584, 3.178], [-9.436, 0.012, 4.994], [-9.436, 3.217, 4.994], [-6.291, 0.012, 4.994], [-6.291, 3.217, 4.994], [-3.145, 0.012, 4.994], [-3.145, 3.217, 4.994], [-1.567, 2.556, 5.911], [-1.552, 0.59, 5.897], [-7.87, 2.558, 5.916], [-7.875, 0.587, 5.926], [-4.714, 2.551, 5.879], [-4.733, 0.594, 5.868], [-4.726, 5.125, 7.659], [-1.549, 5.113, 7.698], [-7.893, 5.11, 7.732], [-4.706, 3.236, 7.693], [-1.548, 3.22, 7.755], [-7.885, 3.213, 7.761], [-3.145, 0.631, 8.443], [-6.314, 0.619, 8.599], [-6.261, 2.575, 8.599], [-3.147, 2.564, 8.612], [-0.012, 2.553, 8.734], [-0.01, 0.57, 8.761], [-6.326, 5.123, 10.37], [-6.104, 3.293, 10.374], [-3.076, 2.893, 10.561], [-3.069, 0.162, 10.59], [-0.009, 3.174, 10.571], [-9.335, 5.045, 10.589], [-4.989, 0.75, 11.418], [-4.703, 2.672, 11.605], [-7.764, 0.258, 11.673], [-7.663, 2.65, 11.725], [-1.205, 0.431, 11.91], [-1.585, 2.734, 12.114], [-5.702, 0.152, 13.298], [-9.207, 0.214, 13.635], [-2.764, 0.133, 14.556], [-7.352, 2.715, 14.734], [-4.322, 2.734, 15.21], [-0.507, 2.766, 16.134], [-6.761, 0.209, 16.582], [-2.933, 0.198, 17.362], [-9.471, 0.212, 17.534], [-4.492, 2.747, 18.086], [-7.303, 2.764, 18.935], [-1.985, 2.749, 19.732], [-5.2, 0.249, 20.026]]}, "structure_relaxed_in_r2scan": {"lattice_angstrom": [[0.0, 5.098, 0.0], [-9.436, 0.0, 0.0], [2.172, -0.114, 35.375]], "species": ["Y", "Au", "Au", "Ga", "Y", "Y", "Y", "Ga", "Y", "N", "N", "Ga", "N", "N", "Al", "Al", "N", "Al", "N", "N", "N", "N", "Ga", "Ga", "Ga", "Al", "N", "Al", "N", "Al", "N", "Ga", "N", "Ga", "N", "Ga", "N", "Al", "N", "Al", "N", "Al", "N", "Ga", "N", "Ga", "N", "Ga", "N", "Al", "N", "Al", "N", "Al", "N", "Ga", "N", "Ga", "N", "Ga", "N", "Al", "N", "Al", "N", "Al", "N", "Ga", "N", "Ga", "N", "Ga", "N", "Al", "N", "Al", "N", "Al", "N", "Ga", "N", "Ga", "N", "Ga", "N", "Al", "Al", "Al", "N", "N", "N", "N", "N", "Ga", "Ga", "Ga", "N", "Al", "N", "N", "Y", "N", "Al", "N", "Ga", "N", "Y", "N", "Y", "Y", "Y", "Au", "Au", "Y", "Y", "Y", "Y", "Au", "Au", "Y", "Y", "Y"], "cartesian_positions_angstrom": [[-1.756, 0.304, -15.008], [-4.687, 0.338, -14.452], [-8.443, 2.905, -13.705], [-1.778, 2.827, -13.515], [-9.302, 0.315, -12.133], [-6.235, 4.88, -11.756], [-3.149, 0.218, -11.826], [-7.524, 2.542, -10.613], [-1.272, 2.724, -10.531], [-7.852, 0.626, -10.496], [-1.439, 0.339, -10.472], [-4.75, 2.598, -10.52], [-4.72, 0.631, -10.396], [-7.887, 3.213, -8.729], [-7.869, 5.124, -8.694], [-4.721, 5.12, -8.627], [-4.72, 3.223, -8.629], [-1.566, 5.117, -8.588], [-1.577, 3.238, -8.491], [-9.415, 0.595, -7.717], [-3.147, 0.596, -7.708], [-6.309, 0.588, -7.731], [-6.303, 2.552, -7.75], [-3.177, 2.548, -7.693], [-9.397, 2.546, -7.687], [-6.296, 0.012, -5.914], [-6.298, 3.211, -5.922], [-3.147, 0.009, -5.896], [-3.152, 3.215, -5.882], [-9.43, 0.013, -5.899], [-9.425, 3.218, -5.891], [-7.864, 2.55, -4.994], [-7.864, 0.584, -4.994], [-4.718, 2.55, -4.994], [-4.718, 0.584, -4.994], [-1.573, 2.55, -4.994], [-1.573, 0.584, -4.994], [-4.718, 0.012, -3.178], [-4.718, 3.217, -3.178], [-1.573, 0.012, -3.178], [-1.573, 3.217, -3.178], [-7.864, 0.012, -3.178], [-7.864, 3.217, -3.178], [-6.291, 2.55, -2.27], [-6.291, 0.584, -2.27], [-3.145, 2.55, -2.27], [-3.145, 0.584, -2.27], [-9.436, 2.55, -2.27], [-9.436, 0.584, -2.27], [-3.145, 0.012, -0.454], [-3.145, 3.217, -0.454], [-9.436, 0.012, -0.454], [-9.436, 3.217, -0.454], [-6.291, 0.012, -0.454], [-6.291, 3.217, -0.454], [-4.718, 2.55, 0.454], [-4.718, 0.584, 0.454], [-1.573, 2.55, 0.454], [-1.573, 0.584, 0.454], [-7.864, 2.55, 0.454], [-7.864, 0.584, 0.454], [-1.573, 0.012, 2.27], [-1.573, 3.217, 2.27], [-7.864, 0.012, 2.27], [-7.864, 3.217, 2.27], [-4.718, 0.012, 2.27], [-4.718, 3.217, 2.27], [-3.145, 2.55, 3.178], [-3.145, 0.584, 3.178], [-9.436, 2.55, 3.178], [-9.436, 0.584, 3.178], [-6.291, 2.55, 3.178], [-6.291, 0.584, 3.178], [-9.436, 0.012, 4.994], [-9.436, 3.217, 4.994], [-6.291, 0.012, 4.994], [-6.291, 3.217, 4.994], [-3.145, 0.012, 4.994], [-3.145, 3.217, 4.994], [-1.567, 2.554, 5.916], [-1.554, 0.59, 5.893], [-7.87, 2.557, 5.921], [-7.874, 0.587, 5.92], [-4.715, 2.549, 5.883], [-4.731, 0.595, 5.864], [-4.731, 5.117, 7.659], [-1.549, 5.11, 7.699], [-7.897, 5.108, 7.731], [-4.708, 3.229, 7.69], [-1.547, 3.218, 7.753], [-7.884, 3.213, 7.76], [-3.15, 0.618, 8.437], [-6.316, 0.611, 8.589], [-6.263, 2.566, 8.604], [-3.148, 2.552, 8.611], [-0.012, 2.552, 8.744], [-0.009, 0.572, 8.748], [-6.32, 5.116, 10.361], [-6.105, 3.286, 10.371], [-3.07, 2.874, 10.544], [-3.056, 0.152, 10.592], [-0.009, 3.185, 10.563], [-9.331, 5.053, 10.586], [-4.976, 0.736, 11.4], [-4.699, 2.659, 11.592], [-7.753, 0.271, 11.649], [-7.672, 2.66, 11.728], [-1.192, 0.471, 11.881], [-1.6, 2.732, 12.118], [-5.735, 0.152, 13.277], [-9.223, 0.23, 13.644], [-2.766, 0.116, 14.544], [-7.311, 2.73, 14.702], [-4.313, 2.74, 15.229], [-0.435, 2.79, 16.14], [-6.764, 0.211, 16.547], [-2.857, 0.222, 17.299], [-9.408, 0.238, 17.609], [-4.519, 2.773, 18.076], [-7.372, 2.758, 18.935], [-1.997, 2.775, 19.709], [-5.19, 0.237, 19.97]]}}], "notes_on_the_results": {"notes": ["in cell 1 one or more of the contact's atoms have at least four N neighbours, as in their nitride, which the mixed layer's thickness can miss; the barrier is that of this reacted interface", "in its cell the two crystals have mixed, so the interface isn't abrupt: the barrier there is that of the mixed layer found, and not of the contact's own crystal and face, and the interface energy includes the heat of that reaction, as far as this thin cell and short search let it go", "the search could add or remove atoms at the chemical potentials given, as if from a reservoir, and the interface energy includes what that gained; had the two crystals been their only source, with pure elements left over or the alloy's proportions shifted, the same cells would give −0.04 J/m², or less if those elements reacted in turn"]}, "run_times": ["structure search with the learned potential PET-MAD (122 atoms): 385 s on 16 vCPUs (Intel Xeon).", "r²SCAN relaxation in our DFT code (122 atoms): 226 s on 16 vCPUs (AMD EPYC).", "r²SCAN single point in our DFT code (122 atoms): 995 s on 16 vCPUs (Intel Xeon)."]}